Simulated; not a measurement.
{"formula": "HgInTeI", "space_group": "P3m1", "property": "spin–orbit splittings at the band edges", "method": {"name": "r²SCAN with spin–orbit coupling", "program": "dft", "known_error": "In our tests on 11 semiconductors with no atom heavier than tellurium, r²SCAN's split-off energies were typically 5% under the measured ones (in Carrier and Wei, arXiv:cond-mat/0403409), while its gaps are usually too narrow, and its spin splittings have had only one test against measurement (Sakano et al., arXiv:1205.3005)."}, "notes": ["The bands, and so the gap, were made self-consistent with spin–orbit coupling, with no atom moved.", "Coordinates of k are in the reciprocal axes of the conventional cell.", "The remaining notes are on the crystal's structure and ground state.", "Without spin–orbit coupling, a narrow gap in r²SCAN+rVV10 of a compound of Sb, Te, Hg or Tl can be too wide as well as too narrow.", "With spin–orbit coupling a gap in r²SCAN+rVV10 is usually too narrow, so it needn't be nearer the real one than the gap without."], "structure": {"cell": {"a": 4.311, "c": 9.062}, "sites": [["Hg", "1a", 0, 0, 0], ["In", "1a", 0, 0, 0.2934], ["Te", "1b", "1/3", "2/3", 0.4434], ["I", "1c", "2/3", "1/3", 0.8116]], "relaxed_in": "r²SCAN+rVV10", "starting_structure": "a calculated one from the Alexandria database"}, "values": {"r²SCAN_gap_without_the_coupling_eV": 1.17, "r²SCAN_gap_with_the_coupling_eV": 1.03, "valence_top_at": "near k = (0.02, 0.02, 0.5)", "conduction_bottom_at": "near k = (0.01, 0, 0.5)", "valence_spin_splitting_meV": 65, "valence_spin_splitting_coefficient_α_eV_Å": 0.69, "conduction_spin_splitting_meV": 27, "conduction_spin_splitting_coefficient_α_eV_Å": 0.87}, "ground_state": {"method": "r²SCAN+rVV10", "program": "dft", "energy_above_hull_meV_per_atom": 23, "magnetic_order": "none"}, "notes_on_the_results": {"notes": ["Without the coupling, neither edge is a threefold level that lies clear of the other bands, so no split-off energy is given.", "Spins at the valence edge: the band's two branches lie 65 meV apart. The edge lies 0.061 Å⁻¹ from A, where time reversal makes them meet, and 27 meV higher than the band there. Near A they part by 2αk, with a linear coefficient α of 0.69 eV Å across [0 0 1] and next to nothing along it. The spins circle round the point at right angles to k, in Rashba's pattern. Their component along any one axis makes up at most 50% of their squared length, with each direction of k weighted by its splitting squared. Rashba's pattern makes up 100% of the spins' squared length, with the same weights.", "Spins at the conduction edge: the band's two branches lie 27 meV apart. The edge lies 0.015 Å⁻¹ from A, where time reversal makes them meet, and 7.1 meV lower than the band there. Near A they part by 2αk, with a linear coefficient α of 0.87 eV Å across [0 0 1] and next to nothing along it. The spins circle round the point at right angles to k, in Rashba's pattern. Their component along any one axis makes up at most 50% of their squared length, with each direction of k weighted by its splitting squared. Rashba's pattern makes up 100% of the spins' squared length, with the same weights."]}, "run_times": {"this_property": ["r²SCAN single point, 2 runs (4 atoms): 5 s (81 k-points) and 7 s (300 k-points) on 4 vCPUs (Intel Xeon).", "r²SCAN single point with band energies, 3 runs (4 atoms, 81 k-points): from 6 s (bands at 3 k-points) to 13 s (bands at 68 k-points) on 4 vCPUs (Intel Xeon), summing to 28 s.", "r²SCAN+SOC single point with band energies (4 atoms, 81 k-points, with a search for the band edges over many further k-points): 17 s on 16 vCPUs (Intel Xeon).", "Together these used 7.2 vCPU-minutes."]}}